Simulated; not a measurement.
{"material": "amorphous Al₀.₆Ta₀.₄O₁.₉ on monolayer MoS₂", "family": "amorphous insulators on monolayer channels", "design": {"channel": "MoS2", "host": "Al", "guest": "Ta", "share": 0.4, "nitrogen": 0}, "what": "one periodic stack of amorphous Al₀.₆Ta₀.₄O₁.₉ and monolayer MoS₂, with two interfaces", "formula": "Al24Mo12Ta16H8O80S24", "method": "A stack is periodic, with one perfect trigonal prismatic sheet of 12 formula units between the two faces of a film of the insulator. The film was melted and quenched alone by the learned potential PET-MAD, with every mass set to 25 u, and four hydrogens on each face, which extra anions balance (two H₂O in an oxide). Restraints kept it within 21 Å, the anions apart, and each hydrogen on an anion near its face. That potential, with D3's dispersion, laid the sheet on the film and set the stack's height. Then r²SCAN+rVV10 relaxed its atoms for up to about eight steps at Γ, and r²SCAN at one other k-point lined up the sheet and the film's middle by the potentials at their atoms. The insulator's edges are medians over 6 cells of the glass alone, which PET-MAD quenched and r²SCAN relaxed. They are from PBE0 with 1/ε∞ of exact exchange, in one snapshot of PET-MAD's zero-point and 300 K vibrations. The sheet is cut from the 2H crystal, as r²SCAN+rVV10 relaxes that. Its edges are the free sheet's in HSE06, each moved as spin–orbit coupling moves r²SCAN's. The code is our DFT code, but for the crystal, the spin–orbit shifts and the glass's ε∞, which are VASP's.", "check_against_measurements": {"summary": "This method failed its check, against 20 barriers for holes by photoemission on MoS₂ and WS₂ of one or more layers. A change of insulator was 1.31 eV off (root mean square), where 0.5 was allowed and predicting no change gives 1.28. The values were 1.0 eV off, and the worst, one each of TiO₂ and ZnO, 2.5 eV. Three changes of channel on silica were 0.95 eV off, against 0.57. Six conduction edges by internal photoemission were from 0.4 eV too low to 1.4 eV too high. These figures are from before hydrogen was tethered to the anions in the melt. The channel's gap, which the barrier for electrons subtracts, is unchecked, as are the density, the permittivity and the bonds.", "properties": {}}, "caveats": ["The barriers rest on the dipoles of the film's faces, which the potential and the assumed amount of hydrogen set, and the standard errors leave that out. The potential feels no long-range field, and nothing keeps a film unpolarised. So a stack's barriers are for the film's middle, between faces whose own can differ by 2 eV. An insulator that is grown on a sheet may meet it quite differently, and its screening of the sheet's gap isn't included.", "A stack has a gap if r²SCAN gives it over 0.3 eV at its one k-point. The others are averaged in, and the mean is unsound if they are the majority.", "By our own rule, a cell is partly crystallised if its cations' strongest Bragg peak is over half a perfect crystal's. Glassy ones have 0.15 to 0.4 of it, and some lie between.", "The hybrid's gaps of these glasses can miss those of real films by about 2 eV either way. Silica's is 9.9 eV against a measured 8.9 (Afanas'ev and Stesmans, 2000).", "The quick quench leaves defects in some films, such as molecules of water, or silicon with under four anions."], "against_photoemission": "This very pair wasn't compared. In the check's Al₂O₃ on monolayer MoS₂, the insulator's conduction edge over the channel's valence edge is 0.31 eV above one group's measured value, and the barrier for holes is 0.61 eV below one group's measured value. In the check's Al₂O₃ on multilayer MoS₂, the barrier for holes is within 0.1 eV of the median of 2 series of measurements (whose values span 0.0 eV). In the check's Al₀.₇₁Hf₀.₂₉O₁.₆₅ on multilayer MoS₂, the barrier for holes is 0.25 eV below one group's measured value. This design may miss by another amount.", "this_stack": {"electron_barrier_ev": 1.767, "hole_barrier_ev": 2.632, "r2scan_gap_at_one_k_point_ev": 2.097}, "mean_of_all_stacks": {"electron_barrier_ev": 1.763, "hole_barrier_ev": 2.636, "percent_with_a_gap": 100.0}, "partly_crystallised": false, "strongest_bragg_peak_of_the_cations": 0.272, "closest_pair_across_without_hydrogen": {"atoms": "S–O", "angstrom": 2.9}, "hydrogens_on_no_anion": 0, "quench_ps": 14.1, "structure_from_learned_potential": {"lattice_angstrom": [[11.0, 0.0, 0.0], [-5.5, 9.526, 0.0], [0.0, 0.0, 24.392]], "sites_fractional": [["Mo", 0.1651, 0.6561, 0.0646], ["S", 0.8301, 0.3232, 0.0027], ["S", 0.8324, 0.324, 0.1288], ["Mo", 0.3312, 0.9888, 0.0657], ["S", 0.9974, 0.6559, 0.0013], ["S", 0.9977, 0.6552, 0.1284], ["Mo", 0.1638, 0.1551, 0.0658], ["S", 0.8318, 0.8236, 0.0016], ["S", 0.8314, 0.8231, 0.1291], ["Mo", 0.3322, 0.4889, 0.064], ["S", 0.9972, 0.1546, 0.0016], ["S", 0.9973, 0.1562, 0.1293], ["Mo", 0.4983, 0.8238, 0.0654], ["S", 0.1647, 0.4892, 0.0006], ["S", 0.167, 0.4888, 0.1269], ["Mo", 0.4978, 0.3223, 0.0654], ["S", 0.1651, 0.9894, 0.0019], ["S", 0.1646, 0.989, 0.1295], ["Mo", 0.665, 0.6566, 0.0652], ["S", 0.3302, 0.3199, 0.0016], ["S", 0.3313, 0.3235, 0.129], ["Mo", 0.8309, 0.9895, 0.0655], ["S", 0.4994, 0.6587, 0.0014], ["S", 0.4973, 0.6559, 0.1284], ["Mo", 0.6636, 0.1553, 0.066], ["S", 0.332, 0.8238, 0.0015], ["S", 0.331, 0.8221, 0.129], ["Mo", 0.8308, 0.4901, 0.0653], ["S", 0.4977, 0.1554, 0.002], ["S", 0.4969, 0.1559, 0.1296], ["Mo", 0.998, 0.8227, 0.0653], ["S", 0.6644, 0.4894, 0.0017], ["S", 0.6644, 0.49, 0.1291], ["Mo", 0.9983, 0.3219, 0.0648], ["S", 0.6649, 0.9904, 0.002], ["S", 0.6644, 0.9894, 0.1294], ["O", 0.8564, 0.2476, 0.8815], ["O", 0.2271, 0.5858, 0.7135], ["O", 0.1656, 0.3002, 0.7799], ["Al", 0.0242, 0.1648, 0.2907], ["O", 0.7161, 0.3523, 0.6309], ["O", 0.799, 0.2061, 0.5158], ["O", 0.0468, 0.9482, 0.4386], ["O", 0.3894, 0.4233, 0.7131], ["Ta", 0.0641, 0.1233, 0.4256], ["Ta", 0.4756, 0.8086, 0.4671], ["O", 0.4337, 0.1919, 0.7369], ["O", 0.1272, 0.7536, 0.5054], ["Ta", 0.0849, 0.515, 0.6354], ["O", 0.6825, 0.4248, 0.4055], ["Ta", 0.7278, 0.7877, 0.656], ["O", 0.5748, 0.6971, 0.3457], ["O", 0.9123, 0.4944, 0.3441], ["Al", 0.8811, 0.4406, 0.7555], ["O", 0.9505, 0.3753, 0.5848], ["O", 0.3816, 0.608, 0.4565], ["Al", 0.2959, 0.1557, 0.3356], ["O", 0.7208, 0.6792, 0.4712], ["Ta", 0.0519, 0.7708, 0.7725], ["O", 0.9519, 0.4542, 0.6911], ["O", 0.1212, 0.8506, 0.7047], ["O", 0.3604, 0.8001, 0.293], ["Al", 0.2402, 0.8556, 0.3008], ["O", 0.0116, 0.1503, 0.5913], ["Al", 0.1138, 0.9828, 0.6642], ["O", 0.1748, 0.7228, 0.8046], ["O", 0.399, 0.5654, 0.2739], ["O", 0.9021, 0.2244, 0.3106], ["O", 0.9146, 0.6512, 0.4337], ["O", 0.2634, 0.021, 0.2931], ["O", 0.1487, 0.4346, 0.3389], ["O", 0.3135, 0.2692, 0.5596], ["Al", 0.9064, 0.7963, 0.466], ["O", 0.1464, 0.3044, 0.883], ["Al", 0.9735, 0.2476, 0.5403], ["O", 0.2001, 0.4152, 0.6401], ["O", 0.5042, 0.6922, 0.6557], ["Al", 0.189, 0.2656, 0.6081], ["O", 0.8574, 0.0093, 0.3904], ["Al", 0.304, 0.4022, 0.8426], ["O", 0.0105, 0.4271, 0.796], ["O", 0.2352, 0.1778, 0.6585], ["Al", 0.7457, 0.3038, 0.5598], ["O", 0.5648, 0.2291, 0.5403], ["O", 0.8461, 0.7562, 0.3504], ["O", 0.9222, 0.0682, 0.4991], ["O", 0.2536, 0.6664, 0.6081], ["O", 0.1184, 0.7504, 0.2461], ["O", 0.1513, 0.3726, 0.5277], ["O", 0.456, 0.4821, 0.8915], ["Al", 0.2157, 0.4571, 0.2706], ["O", 0.4188, 0.1519, 0.3864], ["O", 0.0887, 0.0596, 0.7326], ["Ta", 0.545, 0.2753, 0.812], ["O", 0.7294, 0.8837, 0.5921], ["Ta", 0.3318, 0.4403, 0.4994], ["O", 0.3352, 0.8414, 0.4306], ["Ta", 0.7734, 0.8713, 0.3299], ["O", 0.4481, 0.11, 0.6308], ["Al", 0.4927, 0.763, 0.2955], ["O", 0.625, 0.2227, 0.3047], ["Ta", 0.0009, 0.2638, 0.8348], ["Ta", 0.9786, 0.3792, 0.3707], ["O", 0.9848, 0.871, 0.8106], ["O", 0.7284, 0.6217, 0.6413], ["O", 0.644, 0.0865, 0.6927], ["Al", 0.7114, 0.1383, 0.324], ["Al", 0.5728, 0.3186, 0.3437], ["Al", 0.9277, 0.9656, 0.7695], ["O", 0.9823, 0.2505, 0.4315], ["O", 0.6402, 0.9548, 0.3266], ["O", 0.1275, 0.1493, 0.3497], ["Al", 0.9099, 0.9665, 0.569], ["O", 0.1385, 0.78, 0.3616], ["Al", 0.413, 0.0372, 0.4364], ["Ta", 0.3735, 0.1329, 0.5617], ["O", 0.6502, 0.7931, 0.2549], ["Ta", 0.2731, 0.2398, 0.7383], ["O", 0.1215, 0.5307, 0.2378], ["Ta", 0.6824, 0.4981, 0.4752], ["O", 0.8905, 0.6008, 0.7645], ["O", 0.9969, 0.6421, 0.6099], ["O", 0.3151, 0.557, 0.8222], ["O", 0.9066, 0.9869, 0.278], ["O", 0.4951, 0.4164, 0.4838], ["O", 0.7804, 0.4822, 0.5396], ["O", 0.6663, 0.5044, 0.3136], ["O", 0.3694, 0.2865, 0.816], ["Al", 0.8108, 0.5387, 0.6124], ["O", 0.4184, 0.3382, 0.3271], ["O", 0.9022, 0.0849, 0.8072], ["Al", 0.3466, 0.5423, 0.6853], ["O", 0.5193, 0.1178, 0.8508], ["Al", 0.8164, 0.5819, 0.3588], ["O", 0.6976, 0.3188, 0.7579], ["O", 0.1895, 0.9631, 0.5965], ["Ta", 0.1174, 0.7031, 0.431], ["O", 0.9382, 0.9044, 0.638], ["O", 0.6664, 0.88, 0.4564], ["Al", 0.4229, 0.7006, 0.5916], ["Al", 0.1987, 0.5816, 0.7847], ["Al", 0.5143, 0.5251, 0.3126], ["O", 0.4209, 0.5567, 0.5595], ["O", 0.5669, 0.0317, 0.4546], ["O", 0.0811, 0.5216, 0.4303], ["O", 0.1484, 0.286, 0.248], ["O", 0.2343, 0.2621, 0.4518], ["O", 0.3246, 0.0409, 0.4955], ["O", 0.466, 0.8269, 0.5404], ["Ta", 0.5855, 0.2047, 0.6837], ["Al", 0.0744, 0.7983, 0.5654], ["O", 0.6371, 0.4217, 0.8556], ["O", 0.9413, 0.8334, 0.5373], ["Ta", 0.7693, 0.0873, 0.4486], ["O", 0.7826, 0.8571, 0.727], ["O", 0.7641, 0.2093, 0.3933], ["H", 0.6936, 0.8593, 0.2255], ["H", 0.1143, 0.6511, 0.2423], ["H", 0.03, 0.4567, 0.2271], ["H", 0.0275, 0.7419, 0.2434], ["H", 0.4868, 0.5781, 0.9015], ["H", 0.5708, 0.1113, 0.8815], ["H", 0.8519, 0.2953, 0.9142], ["H", 0.5403, 0.4715, 0.882]]}, "structure_after_r2scan": {"lattice_angstrom": [[11.0, 0.0, 0.0], [-5.5, 9.526, 0.0], [0.0, 0.0, 24.392]], "sites_fractional": [["Mo", 0.1651, 0.6231, 0.0686], ["S", 0.8306, 0.2906, 0.0061], ["S", 0.833, 0.2914, 0.1331], ["Mo", 0.3312, 0.9567, 0.0693], ["S", 0.998, 0.6237, 0.0047], ["S", 0.9978, 0.6231, 0.1322], ["Mo", 0.1647, 0.1235, 0.069], ["S", 0.832, 0.7909, 0.0049], ["S", 0.8321, 0.7904, 0.1333], ["Mo", 0.3321, 0.4562, 0.0678], ["S", 0.9978, 0.1226, 0.0046], ["S", 0.9984, 0.1239, 0.1331], ["Mo", 0.4978, 0.7909, 0.0694], ["S", 0.1651, 0.4569, 0.0039], ["S", 0.1669, 0.4557, 0.1311], ["Mo", 0.4979, 0.2901, 0.069], ["S", 0.1652, 0.9571, 0.005], ["S", 0.1647, 0.9575, 0.1332], ["Mo", 0.6655, 0.6241, 0.069], ["S", 0.3312, 0.2884, 0.0046], ["S", 0.3315, 0.2906, 0.1329], ["Mo", 0.8319, 0.9572, 0.0691], ["S", 0.4997, 0.6265, 0.0054], ["S", 0.4975, 0.6226, 0.1327], ["Mo", 0.6643, 0.1236, 0.0696], ["S", 0.3317, 0.7907, 0.005], ["S", 0.3303, 0.7892, 0.1335], ["Mo", 0.8309, 0.4576, 0.069], ["S", 0.4983, 0.1232, 0.0052], ["S", 0.4975, 0.1237, 0.1336], ["Mo", 0.9986, 0.7908, 0.0689], ["S", 0.6643, 0.4571, 0.0049], ["S", 0.6643, 0.4572, 0.1333], ["Mo", 0.999, 0.2898, 0.0684], ["S", 0.6647, 0.9576, 0.0054], ["S", 0.6651, 0.9574, 0.1333], ["O", 0.8573, 0.2575, 0.8806], ["O", 0.2288, 0.5957, 0.7135], ["O", 0.1652, 0.3092, 0.7782], ["Al", 0.0246, 0.174, 0.2897], ["O", 0.7171, 0.3602, 0.6296], ["O", 0.7985, 0.2139, 0.5149], ["O", 0.0457, 0.9581, 0.4374], ["O", 0.389, 0.4336, 0.7111], ["Ta", 0.0653, 0.1343, 0.4246], ["Ta", 0.4768, 0.8174, 0.4645], ["O", 0.4361, 0.2033, 0.7348], ["O", 0.1268, 0.7625, 0.5047], ["Ta", 0.0871, 0.5255, 0.6333], ["O", 0.6825, 0.4355, 0.4039], ["Ta", 0.7285, 0.7963, 0.6548], ["O", 0.5746, 0.7074, 0.346], ["O", 0.9141, 0.5058, 0.3436], ["Al", 0.8813, 0.4485, 0.753], ["O", 0.9528, 0.3859, 0.5823], ["O", 0.382, 0.616, 0.455], ["Al", 0.2961, 0.1662, 0.3343], ["O", 0.7211, 0.6895, 0.472], ["Ta", 0.0522, 0.7788, 0.7703], ["O", 0.9528, 0.4618, 0.6886], ["O", 0.1234, 0.8609, 0.703], ["O", 0.3603, 0.8115, 0.2927], ["Al", 0.239, 0.8663, 0.3001], ["O", 0.0107, 0.1593, 0.5897], ["Al", 0.1149, 0.9936, 0.663], ["O", 0.1727, 0.7299, 0.8036], ["O", 0.3988, 0.5763, 0.2741], ["O", 0.9032, 0.2345, 0.3096], ["O", 0.9124, 0.6606, 0.433], ["O", 0.262, 0.0313, 0.2917], ["O", 0.1498, 0.4446, 0.3387], ["O", 0.3156, 0.2791, 0.5578], ["Al", 0.9058, 0.8069, 0.4654], ["O", 0.1418, 0.3038, 0.8815], ["Al", 0.9747, 0.257, 0.538], ["O", 0.2004, 0.4251, 0.6388], ["O", 0.5051, 0.7028, 0.6546], ["Al", 0.189, 0.2768, 0.6053], ["O", 0.8593, 0.0226, 0.3888], ["Al", 0.3002, 0.4056, 0.8422], ["O", 0.0093, 0.4347, 0.7941], ["O", 0.234, 0.1883, 0.6565], ["Al", 0.7458, 0.3124, 0.5583], ["O", 0.5657, 0.2398, 0.5386], ["O", 0.8462, 0.7665, 0.35], ["O", 0.9225, 0.0776, 0.4973], ["O", 0.2578, 0.6782, 0.6078], ["O", 0.1152, 0.7585, 0.2464], ["O", 0.1546, 0.38, 0.5284], ["O", 0.4495, 0.4786, 0.8919], ["Al", 0.2156, 0.4671, 0.2701], ["O", 0.419, 0.1615, 0.3847], ["O", 0.0893, 0.0693, 0.7311], ["Ta", 0.5442, 0.2839, 0.8099], ["O", 0.7295, 0.8917, 0.5906], ["Ta", 0.3354, 0.451, 0.4984], ["O", 0.3343, 0.8497, 0.4299], ["Ta", 0.7741, 0.8817, 0.329], ["O", 0.4496, 0.1198, 0.6292], ["Al", 0.492, 0.7732, 0.2958], ["O", 0.6275, 0.2345, 0.3034], ["Ta", 0.9994, 0.2706, 0.8333], ["Ta", 0.9793, 0.3897, 0.37], ["O", 0.9848, 0.8778, 0.8091], ["O", 0.7297, 0.6307, 0.6398], ["O", 0.6451, 0.0927, 0.6896], ["Al", 0.7125, 0.149, 0.323], ["Al", 0.5732, 0.3291, 0.3423], ["Al", 0.9288, 0.9739, 0.7684], ["O", 0.9831, 0.2614, 0.4316], ["O", 0.6402, 0.9649, 0.3269], ["O", 0.128, 0.1598, 0.3486], ["Al", 0.91, 0.9761, 0.5683], ["O", 0.1387, 0.7923, 0.3614], ["Al", 0.4125, 0.0455, 0.4346], ["Ta", 0.3739, 0.142, 0.5602], ["O", 0.6498, 0.8029, 0.2549], ["Ta", 0.2732, 0.2503, 0.7363], ["O", 0.1197, 0.5394, 0.2379], ["Ta", 0.6864, 0.5093, 0.4741], ["O", 0.8911, 0.6095, 0.7597], ["O", 0.9979, 0.6523, 0.6086], ["O", 0.3086, 0.5607, 0.8237], ["O", 0.9073, 0.996, 0.2772], ["O", 0.4986, 0.4278, 0.483], ["O", 0.7825, 0.4917, 0.5387], ["O", 0.6666, 0.5158, 0.3123], ["O", 0.368, 0.294, 0.8136], ["Al", 0.8121, 0.5469, 0.6117], ["O", 0.4188, 0.3489, 0.3261], ["O", 0.9, 0.0926, 0.8049], ["Al", 0.3467, 0.5531, 0.6837], ["O", 0.5133, 0.1286, 0.8515], ["Al", 0.8165, 0.5923, 0.3577], ["O", 0.6983, 0.3253, 0.7557], ["O", 0.1902, 0.9735, 0.5952], ["Ta", 0.1161, 0.7126, 0.4302], ["O", 0.9392, 0.9146, 0.6368], ["O", 0.6686, 0.8904, 0.4546], ["Al", 0.4269, 0.7127, 0.5901], ["Al", 0.1971, 0.5885, 0.7845], ["Al", 0.5145, 0.536, 0.3121], ["O", 0.4221, 0.5661, 0.5589], ["O", 0.5675, 0.0409, 0.4522], ["O", 0.079, 0.5307, 0.4304], ["O", 0.1494, 0.2964, 0.2477], ["O", 0.2367, 0.2738, 0.4501], ["O", 0.3253, 0.0509, 0.4938], ["O", 0.4678, 0.8357, 0.5377], ["Ta", 0.5878, 0.2122, 0.6822], ["Al", 0.0751, 0.8087, 0.5645], ["O", 0.6355, 0.4362, 0.8503], ["O", 0.9437, 0.8451, 0.5363], ["Ta", 0.7699, 0.0967, 0.4471], ["O", 0.7843, 0.8637, 0.7259], ["O", 0.7662, 0.2212, 0.3921], ["H", 0.6925, 0.8682, 0.2251], ["H", 0.1111, 0.6592, 0.2423], ["H", 0.029, 0.4646, 0.2265], ["H", 0.0243, 0.7502, 0.243], ["H", 0.4769, 0.5691, 0.908], ["H", 0.5471, 0.1225, 0.8873], ["H", 0.8517, 0.2904, 0.9168], ["H", 0.5367, 0.4759, 0.8796]]}, "definitions": "The barrier for holes is the channel's valence edge less the insulator's, and that for electrons is the insulator's conduction edge less the channel's. By our own rule, the glass's valence edge passes over one filled level for every 20 anions, which in oxides usually puts it 0.2 to 0.7 eV under the highest, and with nitrogen can put it further. Its conduction edge passes over up to as many empty levels that are spread over fewer than ten atoms.", "run_times": ["r²SCAN and HSE06 on the channel in our DFT code, 2 runs (3 to 12 atoms): 8 to 30 s each on 16 vCPUs (AMD EPYC, Intel Xeon).", "melt, quench and vibrations of the glass with PET-MAD, 6 runs (110 atoms): 2,132 to 2,252 s each on 4 vCPUs (AMD EPYC).", "r²SCAN relaxation of the glass in our DFT code, 6 runs (110 atoms): 205 to 323 s each on 16 vCPUs (AMD EPYC, Intel Xeon).", "levels of the glass in our DFT code, once with HSE06 and twice with dielectric-dependent PBE0, 6 runs (110 atoms): 183 to 778 s each on 16 vCPUs (AMD EPYC, Intel Xeon).", "melt and quench of the film with PET-MAD, 16 runs (128 atoms): 789 to 2,928 s each on 4 vCPUs (AMD EPYC, Intel Xeon).", "relaxation of the sheet on the film with PET-MAD and D3, 16 runs (164 atoms): 311 to 569 s each on 4 vCPUs (AMD EPYC).", "r²SCAN+rVV10 relaxation of the stack in our DFT code, 16 runs (164 atoms): 71 to 203 s each on 16 vCPUs (AMD EPYC, Intel Xeon)."]}